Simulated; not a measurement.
{"formula": "Ta3TeI4Cl3", "space_group": "P3m1", "property": "spin–orbit splittings at the band edges", "method": {"name": "r²SCAN with spin–orbit coupling", "program": "dft", "known_error": "In our tests on 11 semiconductors with no atom heavier than tellurium, r²SCAN's split-off energies were typically 5% under the measured ones (in Carrier and Wei, arXiv:cond-mat/0403409), while its gaps are usually too narrow, and its spin splittings have had only one test against measurement (Sakano et al., arXiv:1205.3005)."}, "notes": ["The bands, and so the gap, were made self-consistent with spin–orbit coupling, with no atom moved.", "Coordinates of k are in the reciprocal axes of the conventional cell."], "caution": "The crystal's structure or ground state is in some doubt; see the notes after the results.", "structure": {"cell": {"a": 7.432, "c": 6.725}, "sites": [["Ta", "3d", 0.1295, 0.8705, 0], ["Te", "1a", 0, 0, 0.3165], ["I", "1b", "1/3", "2/3", 0.7656], ["I", "3d", 0.5026, 0.4974, 0.225], ["Cl", "3d", 0.8432, 0.1568, 0.7695]], "relaxed_in": "r²SCAN+rVV10", "starting_structure": "a calculated one, made by putting other elements into a structure from the Materials Project or the Crystallography Open Database and relaxing it with the learned potential PET-OMat"}, "values": {"r²SCAN_gap_without_the_coupling_eV": 0.98, "r²SCAN_gap_with_the_coupling_eV": 0.96, "valence_top_at": "near k = (0.25, 0, 0.08)", "conduction_bottom_at": "near k = (0.46, 0, 0)", "valence_spin_splitting_meV": 45, "conduction_spin_splitting_meV": 5, "conduction_spin_splitting_coefficient_α_eV_Å": 0.13}, "ground_state": {"method": "r²SCAN+rVV10", "program": "dft", "energy_above_hull_meV_per_atom": 6, "magnetic_order": "none"}, "notes_on_the_results": {"notes": ["Without the coupling, neither edge is a threefold level that lies clear of the other bands, so no split-off energy is given.", "Spins at the valence edge: the band's two branches lie 45 meV apart. The edge is a valley away from the k-points at which time reversal makes them meet, so it has no linear coefficient. Of such points the band comes nearest to the edge at Γ, 11 meV lower, near which its branches part by 2αk, with α of 0.11 eV Å along [0 0 1] and next to nothing across it.", "Spins at the conduction edge: the band's two branches lie 4.6 meV apart. The edge lies 0.041 Å⁻¹ from M, where time reversal makes them meet, and 1.2 meV lower than the band there. Near M they part by 2αk, with a linear coefficient α of 0.13 eV Å along [0 1 0], 0.06 roughly along [3 2 1], and next to nothing at right angles to both. The edge's offset is partly in a direction with less splitting, and parts the levels only as 0.018 Å⁻¹ would at the largest α. The spins circle round the point at right angles to k, in Rashba's pattern. Their component along any one axis makes up at most 82% of their squared length, with each direction of k weighted by its splitting squared. The points that are equivalent to it, or nearly, have other axes, and over them all the share is 50%. Rashba's pattern makes up 86% of the spins' squared length, with the same weights.", "The remaining notes are on the crystal's structure and ground state.", "At its size, the gap in r²SCAN+rVV10 is typically 20 to 40% too narrow, by our tests, and can be under half the real one."]}, "run_times": {"this_property": ["r²SCAN single point, 2 runs (11 atoms): 18 s (36 k-points) and 25 s (150 k-points) on 4 vCPUs (Intel Xeon).", "r²SCAN single point with band energies (11 atoms, 5×5×5 k-mesh, bands at 79 k-points): 17 s on 16 vCPUs (Intel Xeon).", "r²SCAN single point with band energies (11 atoms, 5×5×5 k-mesh, bands at 24 k-points): 2.2 min on 4 vCPUs (Intel Xeon).", "r²SCAN+SOC single point with band energies (11 atoms, 4×4×4 k-mesh, with a search for the band edges over many further k-points): 37 s on 16 vCPUs (Intel Xeon).", "Together these used 26 vCPU-minutes."]}}